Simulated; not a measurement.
{"material": "amorphous Hf₀.₈Mg₀.₂O₁.₈ on monolayer MoS₂", "family": "amorphous insulators on monolayer channels", "design": {"channel": "MoS2", "host": "Hf", "guest": "Mg", "share": 0.2, "nitrogen": 0}, "what": "one cell of amorphous Hf₀.₈Mg₀.₂O₁.₈", "formula": "Hf28Mg7O63", "method": "Quenched from the melt with the learned potential PET-MAD, which also gave the vibrations, and relaxed with its cell in r²SCAN (our DFT code). The gap with vibrations is from one snapshot, so its difference from the gap at rest is noisy. A gap is at Γ. It passes over one filled level for every 20 anions, and up to as many empty ones that are spread over fewer than ten atoms. The optical permittivity is from r²SCAN in VASP.", "check_against_measurements": {"summary": "This method failed its check, against 20 barriers for holes by photoemission on MoS₂ and WS₂ of one or more layers. A change of insulator was 1.31 eV off (root mean square), where 0.5 was allowed and predicting no change gives 1.28. The values were 1.0 eV off, and the worst, one each of TiO₂ and ZnO, 2.5 eV. Three changes of channel on silica were 0.95 eV off, against 0.57. Six conduction edges by internal photoemission were from 0.4 eV too low to 1.4 eV too high. These figures are from before hydrogen was tethered to the anions in the melt. The channel's gap, which the barrier for electrons subtracts, is unchecked, as are the density, the permittivity and the bonds.", "properties": {}}, "caveats": ["By our own rule, a cell is partly crystallised if its cations' strongest Bragg peak is over half a perfect crystal's. Glassy ones have 0.15 to 0.4 of it, and some lie between.", "The hybrid's gaps of these glasses can miss those of real films by about 2 eV either way. Silica's is 9.9 eV against a measured 8.9 (Afanas'ev and Stesmans, 2000)."], "quench_ps": 13.8, "partly_crystallised": false, "density_g_cm3": 8.569, "optical_permittivity_zz": 4.044, "gap_ev": {"r2scan": 4.522, "hse06": 5.593, "dielectric_dependent_pbe0": 6.321, "dielectric_dependent_pbe0_with_vibrations": 5.755}, "cations": {"Hf": {"anions_around": 6.5, "median_bond_angstrom": 2.126}, "Mg": {"anions_around": 5.0, "median_bond_angstrom": 2.053}}, "largest_force_left_ev_angstrom": 0.045, "structure_from_learned_potential": {"lattice_angstrom": [[10.638, 0.0, 0.0], [0.0, 10.638, 0.0], [0.0, 0.0, 10.638]], "sites_fractional": [["Hf", 0.2728, 0.3997, 0.6872], ["O", 0.9771, 0.3442, 0.1198], ["O", 0.4454, 0.4864, 0.6387], ["O", 0.0108, 0.4754, 0.8615], ["Hf", 0.8257, 0.6441, 0.4854], ["Hf", 0.8045, 0.2064, 0.3941], ["Mg", 0.1831, 0.4119, 0.3781], ["Hf", 0.7057, 0.8193, 0.7985], ["O", 0.8096, 0.0259, 0.4711], ["O", 0.7861, 0.8988, 0.1675], ["O", 0.1749, 0.502, 0.5426], ["Hf", 0.4207, 0.6775, 0.7206], ["O", 0.2718, 0.0531, 0.732], ["O", 0.32, 0.0429, 0.4534], ["O", 0.5398, 0.8515, 0.6791], ["Hf", 0.1366, 0.6901, 0.514], ["Hf", 0.9294, 0.3479, 0.633], ["O", 0.1118, 0.2892, 0.6718], ["Hf", 0.2147, 0.134, 0.9128], ["Mg", 0.6914, 0.1693, 0.6875], ["O", 0.2729, 0.711, 0.0693], ["O", 0.047, 0.7413, 0.9142], ["O", 0.5517, 0.076, 0.5924], ["O", 0.5169, 0.3575, 0.4081], ["Mg", 0.6448, 0.4669, 0.6561], ["Hf", 0.8732, 0.4876, 0.1951], ["O", 0.7968, 0.674, 0.8982], ["O", 0.8957, 0.1089, 0.2618], ["Hf", 0.2391, 0.0949, 0.2681], ["Hf", 0.9023, 0.7666, 0.0572], ["Hf", 0.6721, 0.913, 0.5306], ["O", 0.0914, 0.9809, 0.9017], ["O", 0.4045, 0.1883, 0.2651], ["O", 0.3313, 0.4847, 0.3096], ["Hf", 0.3533, 0.8535, 0.4162], ["Hf", 0.9227, 0.058, 0.8301], ["O", 0.7764, 0.7716, 0.6305], ["Hf", 0.4115, 0.8603, 0.0404], ["O", 0.5499, 0.9174, 0.1462], ["O", 0.0546, 0.7271, 0.6802], ["Hf", 0.6484, 0.5676, 0.9692], ["O", 0.9685, 0.2299, 0.4956], ["O", 0.8316, 0.9076, 0.9291], ["O", 0.0441, 0.209, 0.9049], ["O", 0.852, 0.2444, 0.7718], ["Mg", 0.1686, 0.7851, 0.1987], ["Hf", 0.5704, 0.29, 0.2296], ["O", 0.1707, 0.1328, 0.1017], ["O", 0.5339, 0.8854, 0.4077], ["O", 0.749, 0.3487, 0.2684], ["O", 0.0352, 0.0182, 0.6709], ["O", 0.5013, 0.654, 0.2841], ["Hf", 0.4725, 0.5426, 0.4348], ["O", 0.5912, 0.6472, 0.7931], ["Hf", 0.9078, 0.3363, 0.9431], ["Hf", 0.1506, 0.8735, 0.7551], ["O", 0.5912, 0.1841, 0.0694], ["O", 0.3303, 0.2585, 0.5747], ["O", 0.7596, 0.9994, 0.7256], ["O", 0.9837, 0.7582, 0.4343], ["O", 0.6102, 0.4143, 0.8429], ["O", 0.3958, 0.6918, 0.5328], ["O", 0.0099, 0.6058, 0.1122], ["O", 0.2318, 0.8472, 0.5758], ["O", 0.0924, 0.0058, 0.3885], ["Hf", 0.145, 0.1317, 0.5442], ["O", 0.7424, 0.305, 0.5678], ["Hf", 0.4545, 0.0022, 0.7686], ["Hf", 0.1478, 0.5804, 0.9624], ["O", 0.3255, 0.2937, 0.857], ["Hf", 0.4595, 0.1779, 0.4602], ["O", 0.9209, 0.5153, 0.376], ["Hf", 0.9198, 0.9276, 0.3337], ["O", 0.0144, 0.8651, 0.175], ["O", 0.1737, 0.2356, 0.3764], ["O", 0.5177, 0.4286, 0.0873], ["Hf", 0.6902, 0.0104, 0.05], ["O", 0.8616, 0.5263, 0.6451], ["O", 0.2721, 0.5702, 0.8001], ["Mg", 0.6361, 0.7844, 0.2492], ["O", 0.5778, 0.9163, 0.9122], ["O", 0.3089, 0.9135, 0.2201], ["O", 0.8377, 0.14, 0.9964], ["O", 0.6269, 0.1495, 0.3506], ["O", 0.6525, 0.568, 0.4943], ["O", 0.5067, 0.6802, 0.0305], ["O", 0.2294, 0.7197, 0.352], ["Hf", 0.504, 0.2908, 0.9295], ["O", 0.7582, 0.7985, 0.3896], ["O", 0.3385, 0.8246, 0.8254], ["Hf", 0.3847, 0.5634, 0.1464], ["O", 0.3727, 0.0333, 0.9597], ["O", 0.5575, 0.1578, 0.815], ["Mg", 0.9882, 0.1572, 0.1171], ["O", 0.7609, 0.6465, 0.1433], ["O", 0.2512, 0.465, 0.0606], ["Mg", 0.9389, 0.6322, 0.7816], ["O", 0.7738, 0.436, 0.026]]}, "structure_after_r2scan": {"lattice_angstrom": [[10.556, -0.345, 0.242], [-0.345, 10.631, -0.097], [0.242, -0.097, 10.682]], "sites_fractional": [["Hf", 0.2711, 0.3806, 0.699], ["O", 0.9761, 0.3633, 0.1061], ["O", 0.4363, 0.4825, 0.6359], ["O", 0.013, 0.4747, 0.8489], ["Hf", 0.8228, 0.6558, 0.4842], ["Hf", 0.8128, 0.2198, 0.3865], ["Mg", 0.1578, 0.386, 0.397], ["Hf", 0.7035, 0.8193, 0.7972], ["O", 0.8159, 0.0445, 0.4744], ["O", 0.786, 0.9077, 0.1592], ["O", 0.138, 0.4896, 0.5621], ["Hf", 0.4175, 0.6705, 0.7192], ["O", 0.2749, 0.0436, 0.7372], ["O", 0.3366, 0.0289, 0.45], ["O", 0.539, 0.8473, 0.6783], ["Hf", 0.1329, 0.6839, 0.5168], ["Hf", 0.9502, 0.3677, 0.6172], ["O", 0.1131, 0.2643, 0.6566], ["Hf", 0.2133, 0.1279, 0.9267], ["Mg", 0.7012, 0.1706, 0.6847], ["O", 0.2682, 0.7049, 0.0748], ["O", 0.0547, 0.7419, 0.9105], ["O", 0.5579, 0.0734, 0.5902], ["O", 0.5183, 0.3585, 0.4028], ["Mg", 0.6525, 0.4613, 0.6459], ["Hf", 0.867, 0.5005, 0.1837], ["O", 0.7945, 0.6803, 0.8938], ["O", 0.9167, 0.1163, 0.2648], ["Hf", 0.2414, 0.0864, 0.2734], ["Hf", 0.9021, 0.7822, 0.053], ["Hf", 0.675, 0.9191, 0.5324], ["O", 0.0814, 0.9822, 0.906], ["O", 0.4123, 0.1783, 0.2633], ["O", 0.3161, 0.4706, 0.3205], ["Hf", 0.3583, 0.8404, 0.4089], ["Hf", 0.9263, 0.0639, 0.8222], ["O", 0.7741, 0.7837, 0.6271], ["Hf", 0.4079, 0.8566, 0.0472], ["O", 0.5463, 0.9178, 0.1506], ["O", 0.0466, 0.7257, 0.68], ["Hf", 0.6427, 0.5705, 0.9695], ["O", 0.9761, 0.3165, 0.4429], ["O", 0.8303, 0.9122, 0.9234], ["O", 0.0528, 0.2152, 0.9085], ["O", 0.8664, 0.246, 0.7604], ["Mg", 0.1468, 0.7619, 0.2066], ["Hf", 0.5735, 0.2886, 0.2232], ["O", 0.1744, 0.1417, 0.1136], ["O", 0.5415, 0.8785, 0.4099], ["O", 0.7548, 0.3482, 0.2575], ["O", 0.0377, 0.0042, 0.6751], ["O", 0.492, 0.6558, 0.2917], ["Hf", 0.4638, 0.5363, 0.4372], ["O", 0.5819, 0.6504, 0.8007], ["Hf", 0.9025, 0.3348, 0.9354], ["Hf", 0.148, 0.8643, 0.7652], ["O", 0.5928, 0.1848, 0.0618], ["O", 0.3514, 0.2428, 0.5978], ["O", 0.7576, 0.0045, 0.7283], ["O", 0.9916, 0.7657, 0.4391], ["O", 0.6072, 0.4172, 0.8368], ["O", 0.3744, 0.6813, 0.535], ["O", 0.011, 0.6254, 0.1122], ["O", 0.23, 0.8492, 0.5713], ["O", 0.0984, 0.0025, 0.4016], ["Hf", 0.1788, 0.1002, 0.5624], ["O", 0.7519, 0.3054, 0.5643], ["Hf", 0.4562, 0.9958, 0.7708], ["Hf", 0.1474, 0.5779, 0.965], ["O", 0.3266, 0.2891, 0.8618], ["Hf", 0.4693, 0.1744, 0.4597], ["O", 0.9019, 0.5424, 0.3583], ["Hf", 0.9278, 0.9373, 0.3389], ["O", 0.0168, 0.8717, 0.1786], ["O", 0.2047, 0.2175, 0.4067], ["O", 0.5103, 0.426, 0.0915], ["Hf", 0.689, 0.0126, 0.0472], ["O", 0.8563, 0.5317, 0.6401], ["O", 0.2709, 0.5592, 0.8048], ["Mg", 0.6371, 0.7904, 0.2509], ["O", 0.5733, 0.9162, 0.9131], ["O", 0.303, 0.906, 0.2236], ["O", 0.8377, 0.1467, 0.9959], ["O", 0.632, 0.1529, 0.3442], ["O", 0.6427, 0.5775, 0.4984], ["O", 0.5024, 0.6766, 0.0403], ["O", 0.2265, 0.7021, 0.3478], ["Hf", 0.5055, 0.2882, 0.9293], ["O", 0.7668, 0.8088, 0.3866], ["O", 0.3316, 0.8161, 0.8218], ["Hf", 0.3717, 0.5571, 0.1572], ["O", 0.3662, 0.0241, 0.963], ["O", 0.5588, 0.1575, 0.8131], ["Mg", 0.9942, 0.1789, 0.1129], ["O", 0.7571, 0.6538, 0.1354], ["O", 0.2405, 0.4623, 0.0605], ["Mg", 0.9362, 0.6253, 0.7858], ["O", 0.7702, 0.4405, 0.0138]]}, "run_times": ["r²SCAN and HSE06 on the channel in our DFT code, 2 runs (3 to 12 atoms): 8 to 30 s each on 16 vCPUs (AMD EPYC, Intel Xeon).", "melt, quench and vibrations of the glass with PET-MAD, 6 runs (98 atoms): 1,162 to 2,651 s each on 4 vCPUs (AMD EPYC, Intel Xeon).", "r²SCAN relaxation of the glass in our DFT code, 6 runs (98 atoms): 187 to 298 s each on 16 vCPUs (AMD EPYC).", "levels of the glass in our DFT code, once with HSE06 and twice with dielectric-dependent PBE0, 6 runs (98 atoms): 358 to 426 s each on 16 vCPUs (AMD EPYC).", "melt and quench of the film with PET-MAD, 16 runs (124 atoms): 1,850 to 2,844 s each on 4 vCPUs (AMD EPYC).", "relaxation of the sheet on the film with PET-MAD and D3, 16 runs (160 atoms): 450 to 684 s each on 4 vCPUs (AMD EPYC).", "r²SCAN+rVV10 relaxation of the stack in our DFT code, 16 runs (160 atoms): 81 to 270 s each on 16 vCPUs (AMD EPYC, Intel Xeon)."]}